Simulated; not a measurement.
{"formula": "HfN", "space_group": "Fm-3m", "property": "relaxed structure and ground state", "method": {"name": "LAK", "program": "VASP 6.6.1", "in_general": "The crystal is relaxed with density functional theory in VASP, a plane-wave PAW code, using LAK, a meta-GGA functional, with spin. DFT starts from a learned potential's guess (PET-MAD or PET-OMat) where that lies near the starting structure, and from the starting structure too where the guess goes far. A few collinear magnetic orders are tried wherever a moment survives, and the relaxation keeps the starting symmetry unless such an order lowers it. All this is at 0 K, for perfectly ordered crystals, without zero-point energy, spin–orbit coupling, a Hubbard U or long-range dispersion forces. VASP gives the energies, forces and stresses, and our own optimiser moves the atoms and the cell, with the stress corrected for the finite cutoff."}, "values": {"volume_Å3_per_atom": 11.84, "density_g_per_cm3": 13.5, "formation_energy_eV_per_atom": -1.72, "band_gap_eV": 0.0, "magnetic_order": "none"}, "structure": {"cell": {"a": 4.558}, "sites": [["Hf", "4a", 0, 0, 0], ["N", "4b", 0.5, 0.5, 0.5]], "relaxed_in": "LAK", "starting_structure": "a measured one from the Crystallography Open Database", "before_relaxation": {"space_group": "Fm-3m", "cell": {"a": 4.518}, "sites": [["Hf", "4a", 0, 0, 0], ["N", "4b", 0.5, 0.5, 0.5]]}}, "measured": ["Measured at an unlisted temperature: a = 4.518 Å (Rudy, Metallurgical Transactions 1, 1249, 1970; COD 1539063). The relaxed volume is 2.7% larger."], "notes_on_the_results": {"notes": ["Relaxed HfN: space group Fm-3m, 2 atoms in the primitive cell, 11.84 Å³ per atom, 13.50 g/cm³", "Neighbours: Hf has 6 N at 2.28 Å and 12 Hf at 3.22 Å [HfN₆ octahedron]. N has 6 Hf at 2.28 Å.", "Formation energy: −1.720 eV per atom, from hcp Hf (space group P6_3/mmc) and N₂ molecules.", "Magnetism: no moments. No lower state came from starting with parallel spins.", "Band gap (LAK): none, so it is a metal. The density of states at the Fermi level, averaged over about 0.1 eV, is 0.30 per eV per atom."]}, "run_times": {"this_calculation": ["VASP, LAK single point, 3 runs (2 atoms, light settings): from 12 s (12×12×12 k-mesh) to 58 s (6×6×6 k-mesh, spin-polarised) on 4 vCPUs (AMD EPYC), summing to 2.1 min.", "The learned potential PET-OMat, finite-difference Hessian to precondition DFT's relaxation, 2 runs (2 atoms): 7 to 9 s each on 4 vCPUs (AMD EPYC).", "VASP, LAK relaxation, 2 runs (2 atoms, 3 steps): 40 s (2,000 k-points) and 59 s (17×17×17 k-mesh) on 4 vCPUs (AMD EPYC).", "VASP, LAK single point with band energies (2 atoms, 12×12×12 k-mesh, bands at 145 k-points): 32 s on 4 vCPUs (AMD EPYC).", "Together these used 18 vCPU-minutes."]}}